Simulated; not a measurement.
{"formula": "Pd2CuAu", "space_group": "P4/mmm", "property": "orbital make-up of the electronic states", "method": {"name": "r²SCAN, with Löwdin's projections of the states", "program": "our DFT code", "known_error": "In our tests on 61 crystals, our DFT code and VASP agreed within 0.05 eV on a centre and 1 point on a share nine times in ten, but another choice of orbitals often changes a share by 10 to 60% of itself, and typically moves a centre by 0.1 eV, or by 0.3 for an early metal's d and 0.7 for a metal's p."}, "notes": ["Our DFT code projects the states on free atoms' orbitals, made orthogonal by Löwdin's method, and our own script averages over energy, so counts and shares are approximate.", "A shell's centre is the mean energy of the middle 80% of its filled states, over all its element's atoms, and its marks are the means around their 10% and 90% points. Its count includes its share of the bonds, so a formally empty shell has one too.", "Energies are from the Fermi level, and states are counted down to −12 eV. A shell may have gaps between its marks, so its centre is a mean and needn't be a level. Weight in a distant band can pull a mark far out, and the centre too.", "Densities of states are of both spins, and are converged to about 5%, except beside narrow peaks and in dips. Those at the Fermi level are averaged over about 0.1 eV, so beside a steep edge they take in its tail.", "The rest of the states lies in shells that aren't named, such as most elements' outer s, or in no orbital, as between the atoms. Most metals' empty p shells aren't projected on, so their neighbours' counts and shares take in part of that weight.", "These states are calculated without spin–orbit coupling, which would split Au 5d."], "values": {"filled_shells": {"Pd 4d": {"electrons_per_atom": 9.4, "centre_eV": -2.26, "lower_mark_eV": -4.6, "upper_mark_eV": -0.5}, "Cu 3d": {"electrons_per_atom": 9.8, "centre_eV": -2.07, "lower_mark_eV": -3.6, "upper_mark_eV": -0.7}, "Au 5d": {"electrons_per_atom": 9.7, "centre_eV": -4.07, "lower_mark_eV": -5.7, "upper_mark_eV": -1.6}}, "states_at_the_fermi_level_per_eV_per_atom": 0.49, "mean_states_per_eV_per_atom_in_ranges_from_the_fermi_level": {"−1.5 to 0 eV": 1.98, "−0.3 to 0 eV": 1.03, "0 to 0.3 eV": 0.4, "0 to 1.5 eV": 0.27}, "shares_at_the_fermi_level_percent": {"Pd 4d": 59, "Cu 3d": 13, "Au 5d": 6, "the rest": 22}, "states_at_the_fermi_level_per_eV_per_atom_of_its_element": {"Pd 4d": 0.57, "Cu 3d": 0.25, "Au 5d": 0.13}}, "structure": {"cell": {"a": 2.828, "c": 7.356}, "sites": [["Pd", "2g", 0, 0, 0.2241], ["Cu", "1c", 0.5, 0.5, 0], ["Au", "1d", 0.5, 0.5, 0.5]], "relaxed_in": "r²SCAN", "starting_structure": "a calculated one from the Alexandria database"}, "ground_state": {"method": "r²SCAN", "program": "our DFT code", "energy_above_hull_meV_per_atom": 12, "magnetic_order": "none"}, "notes_on_the_results": {"notes": ["Within 1.5 eV of the Fermi level the density of states, per eV and atom and averaged over about 0.1 eV, is highest (3.17) at −1.25 eV. It stays above half of that from −1.48 to −0.23 eV. Within 1.5 eV of the Fermi level it is lowest (0.21) at the upper end of that range."]}, "run_times": {"this_property": ["Our DFT code, r²SCAN single point with density of states (4 atoms, 845 k-points, 4,761-point k-mesh for the density of states): 17 s on 4 vCPUs (AMD EPYC)."]}}